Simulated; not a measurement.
{"formula": "Na4BiSc3S8", "space_group": "R-3m", "property": "effective masses", "method": {"name": "r²SCAN without spin–orbit coupling or phonons, as the bare bands' conductivity masses, averaged over each edge's carriers at 300 K", "program": "The DFT code and BoltzTraP2 26.3.1", "known_error": "In our tests against HSE06 with spin–orbit coupling, r²SCAN's mean masses were 8% off for the electrons of 12 semiconductors and 13% off for the holes of nine, which were mostly too light."}, "notes": ["A carrier's mass is the harmonic mean over directions.", "The distance to the next band is the least at one k-point, among the states within 0.1 eV of the edge.", "Spin–orbit coupling on its heavy atoms can change the masses markedly.", "The calculated cell is nearly 4 copies of a smaller one. That folds the bands, so the next band can be the same one, brought from another wavevector."], "caution": "The crystal's structure or ground state is in some doubt; see the notes after the results.", "structure": {"cell": {"a": 7.694, "c": 19.759}, "sites": [["Na", "3a", 0, 0, 0], ["Na", "9e", 0.5, 0, 0], ["Bi", "3b", 0, 0, 0.5], ["Sc", "9d", 0.5, 0, 0.5], ["S", "6c", 0, 0, 0.2386], ["S", "18h", 0.1581, 0.8419, 0.0924]], "relaxed_in": "r²SCAN", "starting_structure": "a calculated one from the Alexandria database"}, "values": {"electron_mass_mₑ": 1.0, "electron_masses_by_direction_mₑ": {"in the ab plane": 0.86, "along c": 1.7}, "electron_density_of_states_mass_mₑ": 1.7, "effective_density_of_conduction_states_at_300_K_per_cm3": 5.5e+19, "distance_to_the_next_conduction_band_eV": 0.0, "hole_mass_mₑ": 1.4, "hole_masses_by_direction_mₑ": {"in the ab plane": 1.0, "along c": 8.8}, "hole_density_of_states_mass_mₑ": 6.4, "effective_density_of_valence_states_at_300_K_per_cm3": 4.1e+20, "distance_to_the_next_valence_band_eV": 0.63}, "ground_state": {"method": "r²SCAN", "program": "dft", "energy_above_hull_meV_per_atom": 17, "magnetic_order": "none"}, "notes_on_the_results": {"notes": ["Two bands meet at the conduction bottom, to within 5 meV.", "The remaining notes are on the crystal's structure and ground state.", "Spin–orbit coupling narrows the gap in r²SCAN little, if at all. In our tests on such compounds of Pb, Bi or Po, that gap was typically 20 to 30% narrower than HSE06's, which may itself be too wide."]}, "run_times": {"this_property": ["r²SCAN single point with band energies (16 atoms, 3×3×3 k-mesh, bands at 28 k-points): 16 s on 4 vCPUs (Intel Xeon).", "r²SCAN single point with band energies, 4 runs (16 atoms, 3×3×3 k-mesh): from 13 s (bands at 179 k-points) to 34 s (bands at 320 k-points) on 16 vCPUs, summing to 89 s.", "BoltzTraP2, band interpolation and Boltzmann transport (16 atoms, 4 bands, 422 irreducible k-points): 5 s on 4 vCPUs (AMD EPYC).", "Together these used 25 vCPU-minutes."]}}